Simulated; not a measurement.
{"formula": "V2Rh5Ir", "space_group": "Amm2", "property": "orbital make-up of the electronic states", "method": {"name": "r²SCAN, with Löwdin's projections of the states", "program": "our DFT code", "known_error": "In our tests on 61 crystals, our DFT code and VASP agreed within 0.05 eV on a centre and 1 point on a share nine times in ten, but another choice of orbitals often changes a share by 10 to 60% of itself, and typically moves a centre by 0.1 eV, or by 0.3 for an early metal's d and 0.7 for a metal's p."}, "notes": ["Our DFT code projects the states on free atoms' orbitals, made orthogonal by Löwdin's method, and our own script averages over energy, so counts and shares are approximate.", "A shell's centre is the mean energy of the middle 80% of its filled states, over all its element's atoms, and its marks are the means around their 10% and 90% points. Its count includes its share of the bonds, so a formally empty shell has one too.", "Energies are from the Fermi level, and states are counted down to −12 eV, or −17 for V 3d. A shell may have gaps between its marks, so its centre is a mean and needn't be a level. Weight in a distant band can pull a mark far out, and the centre too.", "Densities of states are of both spins, and are converged to about 5%, except beside narrow peaks and in dips. Those at the Fermi level are averaged over about 0.1 eV, so beside a steep edge they take in its tail.", "The rest of the states lies in shells that aren't named, such as most elements' outer s, or in no orbital, as between the atoms. Most metals' empty p shells aren't projected on, so their neighbours' counts and shares take in part of that weight.", "These states are calculated without spin–orbit coupling, which would split Ir 5d."], "structure": {"cell": {"a": 4.289, "b": 5.375, "c": 9.349}, "sites": [["V", "2a", 0, 0, 0], ["V", "2b", 0.5, 0, 0.3357], ["Rh", "2a", 0, 0, 0.5], ["Rh", "4d", 0, 0.2482, 0.2511], ["Rh", "4e", 0.5, 0.2493, 0.0844], ["Ir", "2b", 0.5, 0, 0.8355]], "relaxed_in": "r²SCAN", "starting_structure": "a calculated one from the Open Quantum Materials Database"}, "values": {"filled_shells": {"V 3d": {"electrons_per_atom": 3.8, "centre_eV": -2.27, "lower_mark_eV": -5.2, "upper_mark_eV": -0.4}, "Rh 4d": {"electrons_per_atom": 8.2, "centre_eV": -3.28, "lower_mark_eV": -5.6, "upper_mark_eV": -1.0}, "Ir 5d": {"electrons_per_atom": 7.8, "centre_eV": -3.64, "lower_mark_eV": -5.8, "upper_mark_eV": -1.0}}, "states_at_the_fermi_level_per_eV_per_atom": 0.53, "mean_states_per_eV_per_atom_in_ranges_from_the_fermi_level": {"−1.5 to 0 eV": 1.03, "−0.3 to 0 eV": 0.59, "0 to 0.3 eV": 0.55, "0 to 1.5 eV": 1.15}, "shares_at_the_fermi_level_percent": {"Rh 4d": 58, "V 3d": 21, "Ir 5d": 10, "the rest": 11}, "states_at_the_fermi_level_per_eV_per_atom_of_its_element": {"V 3d": 0.45, "Rh 4d": 0.49, "Ir 5d": 0.43}}, "ground_state": {"method": "r²SCAN", "program": "our DFT code", "energy_above_hull_meV_per_atom": 0, "magnetic_order": "none"}, "notes_on_the_results": {"notes": ["Within 1.5 eV of the Fermi level the density of states, per eV and atom and averaged over about 0.1 eV, is highest (1.71) at the upper end of that range. Within 1.5 eV of the Fermi level it is lowest (0.53) at the Fermi level."]}, "run_times": {"this_property": ["Our DFT code, r²SCAN single point with density of states (8 atoms, 8×8×8 k-mesh, 2,940-point k-mesh for the density of states): 50 s on 16 vCPUs (AMD EPYC)."]}}